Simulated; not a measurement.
{"formula": "W2C", "space_group": "P-31m", "property": "electron–phonon coupling and superconductivity", "method": {"name": "Harmonic phonons and their coupling to the electrons by linear response in PBEsol, with spin–orbit coupling, and then the isotropic Eliashberg equations, with an assumed μ* of 0.13, the conventional value (arXiv:cond-mat/9604124), which we take at the phonons' root mean square energy", "program": "dft", "known_error": "In our tests on 11 heavy superconductors it gave 0.4 to 3.4 times the measured transition temperatures, and typically 0.8 times."}, "notes": ["The mesh of phonons stands for a supercell 11 Å wide. The electrons' smearing of 0.4 eV, with which the phonons were calculated, can hide a weak charge-density wave. For the sums over the Fermi surface, the phonons and their coupling were interpolated onto a much denser mesh.", "Our own script gets the gap at 0 K, which is Δ and not 2Δ, from the isotropic transition by Mitrović's fit, the coherence length from that gap, and the penetration depth from λ and the plasma energy, as means over directions for a crystal without defects.", "It's in PBEsol since the DFT code's linear response in r²SCAN doesn't take spin–orbit coupling."], "caution": "Some of these results are doubtful; see the notes after them.", "values": {"electron_phonon_coupling_lambda": 0.93, "lambda_by_the_element_that_moves": {"W": 0.82, "C": 0.11}, "three_lowest_branches_share_of_lambda_percent": 26, "most_strongly_coupled_share_of_the_zone_that_gives_half_of_lambda_percent": 47, "superconducting_temperature_K": 9.8, "superconducting_temperature_at_other_mu_star_K": {"0.10": 12, "0.16": 7.9}, "superconducting_temperature_anisotropic_K": 10, "superconducting_temperature_by_mcmillans_formula_K": 10, "superconducting_temperature_by_allen_and_dynes_formula_K": 11, "superconducting_gap_meV": 1.6, "gap_spread_percent": 28, "london_penetration_depth_nm": 61, "coherence_length_nm": 28, "sommerfeld_coefficient_with_phonon_enhancement_mJ_per_K2_per_mol_of_formula_units": 7.7, "states_of_both_spins_at_fermi_level_per_eV_per_atom": 0.57, "plasma_energy_eV": 4.5, "root_mean_square_fermi_speed_1e6_m_per_s": 0.41, "coupling_weighted_logarithmic_mean_phonon_energy_meV": 17, "coupling_weighted_root_mean_square_phonon_energy_meV": 32, "lambda_times_mean_square_phonon_energy_meV2": 940, "phonon_energy_below_which_half_of_lambda_lies_meV": 15, "highest_phonon_energy_meV": 94}, "measured": ["Measured on CW2 (L'3, P63/mmc): superconducting temperature 2.74 K.", "Measured on W2C (cubic): superconducting temperature 5.2 K."], "structure": {"cell": {"a": 5.226, "c": 4.744}, "sites": [["W", "6k", 0.3321, 0, 0.2476], ["C", "1a", 0, 0, 0], ["C", "2d", "1/3", "2/3", 0.5]], "relaxed_in": "r²SCAN", "starting_structure": "a calculated one from the Open Quantum Materials Database"}, "ground_state": {"method": "r²SCAN", "program": "dft", "energy_above_hull_meV_per_atom": 127, "magnetic_order": "none"}, "notes_on_the_results": {"notes": ["The values aren't for the structure given, but for the one to which it relaxes again in PBEsol without spin–orbit coupling, where its volume is 1.1% smaller.", "The anisotropic transition temperature is from equations that let the gap vary over the Fermi surface, and follow the density of states away from the Fermi level. At a quarter of that temperature, the middle 90% of the states at the Fermi level have gaps of 1.41 to 1.87 meV, a spread of 28% of their mean.", "With an eighth of the points on the mesh for the Fermi surface, λ comes out 2% higher, and the transition 0.3 K higher. The full mesh's density of states is within 3% of the converged one. The phonons' own mesh wasn't refined. At q = (0, 0, 0.5) and q = (0.5, 0, 0.5) in the reciprocal axes of the cell that is given, where a distortion would double the primitive cell, the phonons are merely interpolated, so an instability there could be missed.", "The remaining notes are on the crystal's structure and ground state.", "Another structure of this formula, one from the Materials Project in space group Pbcn, lies 16 meV per atom below the crystal."]}, "run_times": {"this_property": ["PBEsol single point, 2 runs (9 atoms): 6 s (96 k-points) and 10 s (1,100 k-points) on 4 vCPUs (AMD EPYC).", "PBEsol relaxation (9 atoms, 392 k-points, 6 steps): 11 s on 4 vCPUs (AMD EPYC).", "PBEsol+SOC DFPT electron–phonon coupling with its ground state, Boltzmann resistivity and Eliashberg equations (9 atoms, 324 k-points, 12-point q-mesh, 6,144-point fine k- and q-mesh): 3.9 h on 60 vCPUs (Intel Xeon).", "Together these used 235 vCPU-hours."]}}